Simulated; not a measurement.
{"formula": "CaAg9Sn2", "space_group": "R-3m", "property": "optical response and colour of a metal", "method": {"name": "r²SCAN", "program": "dft", "known_error": "In our tests on 21 metals, its reflectance near 633 nm missed the measured one by 4 percentage points in the median, but by 19 to 28 in copper, TiN and AuAl₂, and in an earlier test by 38 in VN."}, "notes": ["The spectrum is that of independent particles, without local fields or spin–orbit coupling. The free electrons' damping isn't calculated, but taken as 0.1 eV. The transitions between bands are smeared by 0.1 eV, and their lifetimes, which would smooth peaks and dips, are left out.", "A reflectance is a flat surface's at normal incidence, and the colour is that of its mirror reflection in daylight. They and ε are means over polarisations. The film is free-standing and has that mean ε, and the sunlight is AM1.5G. The sphere is far smaller than the wavelength, and a value for a range is a mean over photon energy.", "r²SCAN puts the filled d bands of Ag too high, so any transitions from them begin too low, in a true metal by some tenths of an eV.", "The lowest plasmon is taken as the first energy at which ε₁ rises through zero with an ε₂ under 2, or under 5 if that zero is sharp. The strongest peak of energy loss can lie far higher. Over 8 eV ε₁ often grazes zero, so the plasmon can be many eV wide, and another zero could have counted. Its energy hasn't been tested against measurement.", "The remaining notes are on the crystal's structure and ground state.", "r²SCAN puts grey tin, the reference for Sn, about 0.1 eV per atom too far below white tin, the metal (against the real difference in Mehl et al., arXiv:2010.07168). So a metal's formation energy can be about 0.1 eV too high for each Sn atom, as our fit to measured intermetallics also finds, with a wide scatter. That changes its energy above the hull only where elemental Sn is a competing phase."], "structure": {"cell": {"a": 5.587, "c": 27.19}, "sites": [["Ca", "3a", 0, 0, 0], ["Ag", "3b", 0, 0, 0.5], ["Ag", "6c", 0, 0, 0.334], ["Ag", "18h", 0.1646, 0.8354, 0.2486], ["Sn", "6c", 0, 0, 0.1439]], "relaxed_in": "r²SCAN", "starting_structure": "a calculated one from the Alexandria database"}, "values": {"unscreened_plasma_energy_of_free_electrons_eV": 4.59, "least_unscreened_plasma_energy_over_polarisations_eV": 4.39, "polarisation_of_plasmon_and_onset": "along c", "lowest_plasmon_eV": 8.46, "interband_onset_eV": null, "reflectance_percent": {"450 nm": 59, "550 nm": 75, "633 nm": 79, "650 nm": 79}, "permittivity_at_633_nm": {"ε1": -19, "ε2": 13}, "interband_ε2": {"0.5 eV": 103, "0.75 eV": 64, "1 eV": 59, "1.25 eV": 48, "1.5 eV": 28, "2 eV": 12, "3 eV": 7.9, "5 eV": 3.6}, "plasmonic_quality_−ε1/ε2_at_633_nm": 1.5, "colour_CIELAB": {"L*": 89, "a*": -1, "b*": 12, "C*": 12}, "sunlight_absorbed_by_an_opaque_piece_percent": 25, "daylight_through_a_10_nm_film_percent": 33, "width_of_hyperbolic_range_eV": 0.0, "absorption_of_a_small_sphere_in_water_um2_per_um3": {"400 to 700 nm": 22, "700 to 1350 nm": 2.6}, "mean_interband_ε2_from_800_to_2500_nm": 56}, "ground_state": {"method": "r²SCAN", "program": "dft", "energy_above_hull_meV_per_atom": 107, "magnetic_order": "none"}, "notes_on_the_results": {"notes": ["The free electrons' plasma energy is 4.59 eV (4.4 across c and 5.0 along c). The plasmon is given for light polarised along c, where the crystal conducts best. With the transitions between bands, the lowest plasmon lies at 8.46 eV, where that polarisation's ε₁ rises through zero and ε₂, with the free electrons' part, is 1.4.", "For light polarised along c, the ε₂ of the transitions between bands is already over 1 at 0.3 eV, the lowest energy that is looked at, so no onset is given. A clear window, in which it stays under 1 just above the plasmon, is looked for only where the plasmon lies under 5 eV.", "The absorption of a small sphere of it in water has no strong, clear peak between 0.5 and 5 eV, but rises to 129 μm² per μm³ by 5 eV. The sphere's plasmon needs ε₁ near −3.5 and a small ε₂."]}, "run_times": {"this_property": ["r²SCAN single point with independent-particle optics (12 atoms, 256 k-points, 182 bands, k·p interpolation between the k-points): 2.7 min on 4 vCPUs (Intel Xeon)."]}}